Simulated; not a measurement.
{"material": "amorphous Si₆₈Al₃₂ oxynitride with 49% N", "family": "silicate glasses and oxynitrides", "design": {"base": "Si", "second": "Al", "second_percent": 32, "third": null, "third_percent": 0, "fourth": null, "fourth_percent": 0, "nitrogen": 49}, "nominal_atomic_percent": {"Al": 12.91, "N": 29.23, "O": 30.42, "Si": 27.44}, "method": "One cell of this glass, which learned potentials quenched from the melt and DFT then relaxed. One cell's values scatter about the glass's. Springs kept the hot anions from pairing. So fast a quench leaves more disorder than a real glass has, and the composition may really crystallise or unmix. VASP then calculated the cells in r²SCAN+rVV10 at one k-point, without spin. A cell counts as relaxed if no force is over 0.15 eV/Å. A learned potential proposes how the ions follow a strain or a field, and directions in which it slides are pinned. That can leave one cell's modulus a fifth too high. The moduli are Voigt's averages, an upper bound. Neighbours are counted within 1.32 times the cation's usual distance to its three nearest anions, and their means are over the cations. The mean bond length averages each kind of bond's median. The formation energy is from the elements' crystals and molecules, whose runs had their own cutoff and k-meshes, with no correction. The electrons' responses are plain r²SCAN's. The spectrum is of independent electrons on a finer mesh, with the empty bands raised by HSE06's shift. Tauc's line is fitted where α is 30,000 to 200,000 per cm, and no gap is given where it ends well below the cells' lowest transitions. The index is at 633 nm, from ε∞ in a finite field, with that spectrum's dispersion.", "check_against_measurements": {"summary": "Against measurements on dense films and bulk glasses of oxides and oxynitrides, this method's mean error, and its root-mean-square error in a change, were: density 1% low and 5% (45 cases); Young's modulus 18% low and 21% (29 cases); index 1% high and 3% (34 cases); dielectric constant κ 3% low and 37% (76 cases); Tauc gap 13% low and 23% (31 cases, and 1 with no value). Over amorphous materials of all sorts, they were 1% high and 2% for 50 bond lengths, and 1% high and 13% for 53 coordination numbers. No formation energy or thermal conductivity was compared.", "properties": {"density": {"bar": "met", "least_change_taken_as_resolved": "12%"}, "Young's modulus": {"bar": "missed, with an error in a change of 21% (23% among films), against a bar of 11% and 64% for predicting no change", "least_change_taken_as_resolved": "26%"}, "refractive index": {"bar": "missed, with an error in a change of 4.1% among films, against a bar of 3.5% and 19% for predicting no change", "least_change_taken_as_resolved": "7%"}, "dielectric constant κ": {"bar": "missed, with an error in a change of 37% (45% among films), against a bar of 15% and 90% for predicting no change", "least_change_taken_as_resolved": "45%"}, "Tauc gap": {"bar": "missed, with an error in a change of 23%, against a bar of 9% and 39% for predicting no change", "least_change_taken_as_resolved": "26%"}, "mean bond length": {"bar": "missed, with an error in a change of 2.7% among films, against a bar of 2% and 22% for predicting no change", "least_change_taken_as_resolved": "4%"}, "mean coordination number": {"bar": "missed, with an error in a change of 13% (15% among films), against a bar of 10% and 69% for predicting no change", "least_change_taken_as_resolved": "17%"}}}, "atoms_in_the_cell": {"Al": 13, "N": 29, "O": 30, "Si": 27}, "density_g_per_cm3": 2.895, "youngs_modulus_gpa": 170.216, "mean_coordination": 4.175, "mean_bond_length_angstrom": 1.757, "formation_energy_ev_per_atom": -1.996, "static_dielectric_constant": 7.978, "refractive_index": 1.815, "tauc_gap_ev": 5.078, "bulk_modulus_gpa": 121.149, "shear_modulus_gpa": 67.235, "electronic_dielectric_constant": 3.224, "hse06_gap_between_levels_at_gamma_ev": 4.292, "failures": [], "structure_from_the_learned_potential": {"cubic_cell_side_angstrom": 10.465, "positions_angstrom": {"Al": [[5.76, 8.764, 6.144], [2.116, 0.43, 9.561], [1.712, 5.108, 8.361], [4.74, 3.81, 7.586], [7.601, 9.63, 7.919], [5.584, 8.923, 10.022], [3.131, 3.767, 10.394], [6.541, 1.61, 6.096], [3.753, 8.351, 4.298], [9.179, 1.668, 2.37], [8.995, 4.707, 8.249], [6.614, 1.844, 2.741], [8.845, 5.75, 5.272]], "N": [[6.898, 10.232, 6.004], [0.573, 9.893, 9.876], [8.219, 1.784, 5.116], [8.261, 3.626, 9.576], [9.485, 2.983, 7.388], [2.108, 3.217, 1.494], [3.494, 4.665, 8.716], [1.638, 3.586, 7.148], [5.859, 5.182, 8.146], [10.126, 1.588, 0.811], [7.875, 0.257, 3.023], [1.871, 4.688, 4.164], [6.575, 7.989, 7.521], [2.215, 7.408, 4.36], [7.843, 2.925, 1.98], [4.67, 4.635, 0.508], [10.351, 7.243, 10.373], [5.719, 6.589, 2.32], [2.436, 0.671, 1.165], [4.2, 9.743, 0.377], [8.539, 0.722, 8.936], [5.351, 7.082, 10.037], [4.342, 4.057, 3.132], [7.084, 8.598, 0.745], [1.322, 8.649, 6.67], [3.064, 0.031, 8.033], [3.917, 1.876, 9.764], [0.522, 1.493, 3.151], [9.298, 8.64, 7.884]], "O": [[5.682, 2.161, 4.558], [2.904, 2.345, 4.136], [5.18, 1.472, 1.853], [1.737, 8.501, 1.394], [6.929, 2.51, 7.526], [3.965, 9.075, 5.965], [3.669, 9.431, 3.0], [9.62, 9.194, 1.687], [5.466, 7.816, 4.629], [9.468, 4.211, 4.855], [10.228, 6.8, 5.397], [10.439, 5.845, 8.197], [7.742, 8.152, 3.302], [7.333, 5.94, 4.477], [4.727, 1.963, 7.131], [0.904, 1.861, 9.085], [2.212, 0.257, 5.291], [8.196, 6.459, 9.009], [0.643, 6.238, 2.247], [2.086, 5.99, 6.583], [9.773, 4.594, 0.964], [7.471, 5.574, 0.831], [3.993, 4.048, 5.836], [5.773, 10.322, 8.702], [9.518, 9.752, 5.346], [0.469, 2.17, 5.562], [8.097, 5.502, 6.87], [3.132, 6.077, 2.201], [1.548, 5.118, 10.196], [0.35, 0.521, 7.24]], "Si": [[0.361, 5.76, 0.706], [6.597, 7.059, 3.662], [8.197, 0.111, 4.821], [2.247, 4.489, 5.856], [8.026, 9.186, 2.059], [9.365, 2.85, 5.625], [8.222, 4.101, 0.767], [2.985, 9.5, 1.56], [0.616, 2.208, 7.432], [10.033, 0.8, 9.799], [1.455, 1.411, 4.5], [4.838, 5.543, 9.504], [0.309, 8.741, 0.612], [2.603, 9.79, 6.602], [4.156, 0.983, 0.742], [9.639, 7.255, 8.822], [4.604, 5.349, 2.021], [6.545, 6.915, 0.809], [8.188, 2.335, 8.511], [4.421, 3.143, 4.496], [1.165, 1.761, 1.59], [1.255, 7.238, 5.737], [2.635, 3.677, 2.987], [6.989, 6.392, 7.821], [4.468, 0.927, 8.406], [10.29, 9.499, 6.812], [1.897, 6.207, 3.245]]}}, "structure_relaxed_by_dft": {"cubic_cell_side_angstrom": 10.46, "positions_angstrom": {"Al": [[5.751, 8.761, 6.149], [2.111, 0.429, 9.568], [1.719, 5.092, 8.364], [4.76, 3.813, 7.562], [7.604, 9.629, 7.913], [5.588, 8.92, 10.013], [3.149, 3.747, 10.377], [6.528, 1.614, 6.095], [3.758, 8.348, 4.3], [9.177, 1.676, 2.375], [8.985, 4.719, 8.255], [6.605, 1.844, 2.741], [8.846, 5.748, 5.257]], "N": [[6.889, 10.227, 5.997], [0.568, 9.884, 9.875], [8.215, 1.785, 5.128], [8.245, 3.629, 9.58], [9.475, 2.989, 7.393], [2.122, 3.205, 1.479], [3.504, 4.653, 8.704], [1.642, 3.575, 7.145], [5.86, 5.19, 8.128], [10.114, 1.578, 0.814], [7.876, 0.267, 3.018], [1.863, 4.685, 4.161], [6.575, 7.994, 7.524], [2.218, 7.409, 4.356], [7.842, 2.932, 1.998], [4.678, 4.639, 0.502], [10.346, 7.24, 10.366], [5.701, 6.594, 2.321], [2.428, 0.659, 1.155], [4.202, 9.738, 0.371], [8.522, 0.724, 8.93], [5.356, 7.082, 10.028], [4.348, 4.04, 3.125], [7.08, 8.601, 0.749], [1.322, 8.647, 6.672], [3.058, 0.034, 8.037], [3.918, 1.877, 9.758], [0.518, 1.507, 3.15], [9.289, 8.634, 7.879]], "O": [[5.692, 2.164, 4.544], [2.894, 2.349, 4.134], [5.173, 1.465, 1.858], [1.75, 8.484, 1.389], [6.917, 2.53, 7.519], [3.961, 9.077, 5.964], [3.68, 9.42, 2.995], [9.621, 9.167, 1.701], [5.461, 7.798, 4.642], [9.481, 4.212, 4.852], [10.223, 6.806, 5.383], [10.444, 5.839, 8.197], [7.727, 8.152, 3.308], [7.33, 5.921, 4.462], [4.721, 1.955, 7.11], [0.902, 1.852, 9.088], [2.21, 0.266, 5.291], [8.197, 6.445, 9.001], [0.629, 6.242, 2.248], [2.081, 5.985, 6.583], [9.774, 4.583, 0.959], [7.478, 5.582, 0.844], [3.991, 4.045, 5.825], [5.767, 10.319, 8.699], [9.515, 9.754, 5.342], [0.463, 2.168, 5.567], [8.104, 5.509, 6.856], [3.113, 6.023, 2.204], [1.554, 5.123, 10.193], [0.344, 0.524, 7.239]], "Si": [[0.361, 5.757, 0.704], [6.586, 7.051, 3.663], [8.189, 0.115, 4.823], [2.238, 4.482, 5.849], [8.027, 9.184, 2.067], [9.359, 2.854, 5.627], [8.217, 4.098, 0.779], [2.992, 9.492, 1.555], [0.612, 2.21, 7.439], [10.019, 0.79, 9.798], [1.448, 1.419, 4.501], [4.843, 5.539, 9.492], [0.314, 8.731, 0.615], [2.6, 9.793, 6.604], [4.156, 0.982, 0.736], [9.639, 7.254, 8.814], [4.608, 5.334, 2.017], [6.542, 6.918, 0.812], [8.173, 2.342, 8.513], [4.415, 3.129, 4.486], [1.163, 1.762, 1.586], [1.257, 7.239, 5.735], [2.634, 3.696, 2.967], [6.989, 6.396, 7.808], [4.465, 0.927, 8.399], [10.284, 9.496, 6.812], [1.881, 6.208, 3.248]]}}, "run_times": ["melt and quench on the learned potential PET-MAD-S 1.6 (with VASP's single points, to correct its pressure), 6 runs (97 to 99 atoms): 4,753 to 5,066 s each on 4 vCPUs (AMD EPYC).", "r²SCAN+rVV10 relaxation in VASP, 6 runs (97 to 99 atoms): 176 to 329 s each on 16 vCPUs (AMD EPYC, Intel Xeon).", "r²SCAN response to a field in VASP, 4 runs (97 to 99 atoms): 498 to 886 s each on 16 vCPUs (AMD EPYC, Intel Xeon).", "r²SCAN+rVV10 force constants in VASP, 4 runs (97 to 99 atoms): 379 to 539 s each on 16 vCPUs (Intel Xeon).", "r²SCAN+rVV10 elastic constants in VASP, 6 runs (97 to 99 atoms): 579 to 1,111 s each on 16 vCPUs (AMD EPYC, Intel Xeon).", "HSE06 levels in VASP, 4 runs (97 to 99 atoms): 62 to 127 s each on 16 vCPUs (AMD EPYC, Intel Xeon).", "r²SCAN optical spectrum in VASP, 4 runs (97 to 99 atoms): 358 to 526 s each on 16 vCPUs (AMD EPYC)."]}